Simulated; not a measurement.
{"formula": "Na3Pb2PaTe6", "space_group": "C2/m", "property": "orbital make-up of the electronic states", "method": {"name": "r²SCAN+rVV10, with Löwdin's projections of the states", "program": "our DFT code", "known_error": "In our tests on 61 crystals, our DFT code and VASP agreed within 0.05 eV on a centre and 1 point on a share nine times in ten, but another choice of orbitals often changes a share by 10 to 60% of itself, and typically moves a centre by 0.1 eV, or by 0.3 for an early metal's d and 0.7 for a metal's p."}, "notes": ["Our DFT code projects the states on free atoms' orbitals, made orthogonal by Löwdin's method, and our own script averages over energy, so counts and shares are approximate.", "A shell's centre is the mean energy of the middle 80% of its filled states, over all its element's atoms, and its marks are the means around their 10% and 90% points. Its count includes its share of the bonds, so a formally empty shell has one too.", "In reality the 5f states of Pa are much changed by spin–orbit coupling and by correlation, which are left out, so their figures are only a rough guide.", "The shares of the highest filled and the lowest empty state are means over any states that are degenerate with them. Those within 0.3 eV can differ, since a flatter band nearby can outweigh that state.", "The rest of the states lies in shells that aren't named, such as most elements' outer s, or in no orbital, as between the atoms. Most metals' empty p shells aren't projected on, so their neighbours' counts and shares take in part of that weight.", "The d shell of Pa is wide enough to take in part of the neighbours' states, so its weight in the filled states can be too high.", "These states are calculated without spin–orbit coupling, which would split Pb 6p and Te 5p.", "The remaining notes are on the crystal's structure and ground state.", "Few compounds of Pa have been made, so a missing competing phase is likelier than usual.", "Without spin–orbit coupling, the gap in r²SCAN+rVV10 of a compound of Pb, Bi or Po can be far wider than the real one, as it is in PbTe and Bi₂Te₃.", "With spin–orbit coupling a gap in r²SCAN+rVV10 is usually too narrow, so it needn't be nearer the real one than the gap without."], "values": {"filled_shells": {"Pb 6s": {"electrons_per_atom": 2.0, "centre_eV": -7.08, "lower_mark_eV": -9.9, "upper_mark_eV": -1.2}, "Pb 6p": {"electrons_per_atom": 1.8, "centre_eV": null, "lower_mark_eV": null, "upper_mark_eV": -1.3}, "Pa 6d": {"electrons_per_atom": 2.8, "centre_eV": null, "lower_mark_eV": null, "upper_mark_eV": -0.9}, "Pa 5f": {"electrons_per_atom": 1.7, "centre_eV": -0.89, "lower_mark_eV": -2.1, "upper_mark_eV": -0.3}, "Te 5s": {"electrons_per_atom": 1.7, "centre_eV": -10.23, "lower_mark_eV": -10.8, "upper_mark_eV": -8.4}, "Te 5p": {"electrons_per_atom": 4.6, "centre_eV": -1.64, "lower_mark_eV": -3.1, "upper_mark_eV": -0.5}}, "shares_within_0.3_eV_of_the_valence_band_top_percent": {"Te 5p": 68, "Pa 5f": 15, "Pb 6s": 12, "Pa 6d": 3, "Pb 6p": 1, "the rest": 1}, "shares_within_0.3_eV_of_the_conduction_band_bottom_percent": {"Pa 5f": 93, "Te 5p": 4, "Pb 6p": 2, "the rest": 1}, "shares_of_the_highest_filled_state_percent": {"Te 5p": 63, "Pa 5f": 23, "Pb 6s": 13, "the rest": 1}, "shares_of_the_lowest_empty_state_percent": {"Pa 5f": 98, "Pb 6p": 1, "the rest": 1}}, "structure": {"cell": {"a": 7.876, "b": 13.644, "c": 7.757, "beta": 109.88}, "sites": [["Na", "2a", 0, 0, 0], ["Na", "4g", 0, 0.3245, 0], ["Pb", "4h", 0, 0.1648, 0.5], ["Pa", "2d", 0, 0.5, 0.5], ["Te", "4i", 0.2689, 0, 0.7402], ["Te", "8j", 0.2364, 0.3433, 0.74]], "relaxed_in": "r²SCAN+rVV10", "starting_structure": "a calculated one from the Alexandria database"}, "ground_state": {"method": "r²SCAN+rVV10", "program": "our DFT code", "energy_above_hull_meV_per_atom": 0, "magnetic_order": "none"}, "notes_on_the_results": {"notes": ["Part of Pb 6p lies far down, among the s bands, which pull its lower mark down to −9.9 eV, and can pull its centre too, which comes out at −3.17 eV, so neither is given as a value.", "Part of Pa 6d lies far down, among the s bands, which pull its lower mark down to −10.3 eV, and can pull its centre too, which comes out at −3.12 eV, so neither is given as a value.", "Energies are from the valence-band top, and states are counted down to −12 eV, or −17 for Pb 6s, Pb 6p, Pa 6d, Te 5s and Te 5p. A shell may have gaps between its marks, so its centre is a mean and needn't be a level. Weight in a distant band can pull a mark far out, and the centre too."]}, "run_times": {"this_property": ["Our DFT code, r²SCAN+rVV10 single point with density of states (12 atoms, 4×4×4 k-mesh, 648-point k-mesh for the density of states): 85 s on 16 vCPUs (Intel Xeon)."]}}